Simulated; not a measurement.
{"formula": "CaGe", "space_group": "Cmcm", "property": "electric field gradients and quadrupole couplings", "method": {"name": "r²SCAN", "program": "dft", "known_error": "In our tests on 74 crystals, 83 quadrupole couplings of various elements lay typically 10% from the measured ones, and within 25% four times in five, though small ones can be far off."}, "notes": ["The gradients are for atoms at rest. Vzz is the tensor's principal value of largest size. A coupling is the size of eQVzz/h, for the isotope's tabulated quadrupole moment Q (Stone, IAEA, INDC(NDS)-0833, 2021). A site's number counts its element's sites in the structure's order.", "The remaining notes are on the crystal's structure and ground state.", "A crystal with this formula and space group has been made, but this one began from another, predicted structure, and needn't have the same arrangement of atoms."], "caution": "Some of these results are doubtful; see the notes after them.", "values": {"sites": {"Ca1": {"Vzz_1e21_V_per_m2": 1.71, "asymmetry": 0.05, "Vzz_axis": "along b", "isotope": "43Ca", "quadrupole_coupling_size_MHz": 1.69, "highest_NQR_line_MHz": 0.362}, "Ca2": {"Vzz_1e21_V_per_m2": 1.11, "asymmetry": 0.04, "Vzz_axis": "along a", "isotope": "43Ca", "quadrupole_coupling_size_MHz": 1.09, "highest_NQR_line_MHz": 0.234}, "Ge": {"Vzz_1e21_V_per_m2": -10.3, "asymmetry": 0.75, "isotope": "73Ge", "quadrupole_coupling_size_MHz": 49.0, "highest_NQR_line_MHz": 7.78}}}, "structure": {"cell": {"a": 4.55, "b": 13.316, "c": 6.513}, "sites": [["Ca", "4c", 0, 0.0438, 0.25], ["Ca", "4c", 0, 0.7756, 0.25], ["Ge", "8f", 0, 0.4037, 0.0548]], "relaxed_in": "r²SCAN", "starting_structure": "a calculated one from the Alexandria database"}, "ground_state": {"method": "r²SCAN", "program": "dft", "energy_above_hull_meV_per_atom": 17, "magnetic_order": "none"}, "notes_on_the_results": {"notes": ["At Ge, a coarser mesh of k-points may change the gradient by up to a quarter, or by 0.04 × 10²¹ V/m² where it is small.", "The remaining notes are on the crystal's structure and ground state.", "The crystal lies 17 meV per atom above another structure of this formula, one from the Materials Project in space group Cmcm too but with its atoms arranged differently."]}, "run_times": {"this_property": ["r²SCAN single point with electric field gradients, 2 runs (8 atoms): 11 s (960 k-points) and 19 s (2,100 k-points) on 16 vCPUs (AMD EPYC)."]}}